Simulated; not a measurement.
{"formula": "Pd12Ag3Sb", "space_group": "P4/mmm", "property": "relaxed structure and formation energy", "method": {"name": "r²SCAN", "program": "dft", "known_error": "On alloys and other crystals with few anions or none in our tests, it missed measured formation enthalpies by 0.05 eV per atom and volumes by 1.5% on average. Its competing phases and elements may have used any of our builds. Put on one zero, their energies agreed within 0.13 meV per atom in nine of ten, but about one magnetic run in fifty ended in another state."}, "notes": ["A learned potential took the relaxation's first steps, and DFT finished it. No distortion of lower symmetry was looked for, except any that an order of spins or orbitals brings, so the crystal may be unstable against one.", "The values with spin–orbit coupling rest on a further run, with no atom moved and the spins started along c. All the others leave it out.", "The hull is built from a list of measured and predicted phases of these elements, in the same method. Most of those were relaxed by a learned potential and then loosely by DFT, which in a few left the potential's cell as it was.", "In our tests the cohesive energies of 22 transition metals missed by 0.4 eV per atom on average, and a compound carries its elements' errors in proportion.", "The states at the Fermi level are averaged over about 0.1 eV.", "A label such as Pd1 counts that element's sites, in the structure's order.", "The formation energy is relative to fcc Pd (ferromagnetic in r²SCAN, unlike the real metal; the moments lower that metal by about 10 meV per Pd atom), fcc Ag and rhombohedral Sb.", "Our list of phases has no other structure of this formula, so none was compared."], "caution": "Some of these results are doubtful; see the notes after them.", "values": {"formation_energy_eV_per_atom": -0.122, "energy_above_hull_meV_per_atom": 27, "cohesive_energy_eV_per_atom": 3.89, "band_gap_eV": 0.0, "states_at_fermi_level_per_eV_per_atom": 0.97, "unenhanced_sommerfeld_coefficient_mJ_per_K2_per_mol_of_atoms": 2.29, "density_g_per_cm3": 11.44, "volume_Å3_per_atom": 15.63, "magnetic_order": "ferromagnetic", "kind_of_order_is_decided_in_this_method": false, "net_moment_μB_per_formula_unit": 0.85, "formation_energy_with_spin_orbit_eV_per_atom": -0.12, "band_gap_with_spin_orbit_eV": 0.0, "dimensions_of_bonding": 3, "is_polar": false, "nearest_neighbours_Å": {"Pd–Ag": 2.79, "Pd–Pd": 2.79, "Pd–Sb": 2.79}, "neighbours": {"Pd1, Pd3 and Pd4": "8 Pd at 2.79 to 2.83 Å and 4 Ag at 2.79 to 2.83 Å [cuboctahedron]", "Pd2": "8 Pd at 2.79 Å and 4 Sb at 2.83 Å [cuboctahedron]", "Pd5": "8 Pd (2 at 2.79, 2 at 2.82 and 4 at 2.83 Å), 2 Sb at 2.79 Å and 2 Ag at 2.81 Å [cuboctahedron]", "Ag1 and Ag2": "12 Pd at 2.79 to 2.83 Å [cuboctahedron]", "Sb": "12 Pd (8 at 2.79 and 4 at 2.83 Å) [cuboctahedron]"}, "shortest_distances_of_other_pairs_Å": {"Ag–Ag": 3.89, "Ag–Sb": 3.93, "Sb–Sb": 4.0}, "lowest_mixture_of_other_formulas": [{"formula": "Pd13Sb2", "space_group": "P-1", "share_of_atoms": 0.469, "formation_energy_eV_per_atom": -0.256, "structure_is_by_analogy": true}, {"formula": "PdAg", "space_group": "R-3m", "share_of_atoms": 0.375, "formation_energy_eV_per_atom": -0.076, "structure_is_from": "the Materials Project"}, {"formula": "Pd", "share_of_atoms": 0.156}], "energy_above_that_mixture_meV_per_atom": 27}, "structure": {"cell": {"a": 4, "c": 15.633}, "sites": [["Pd", "1a", 0, 0, 0], ["Pd", "1b", 0, 0, 0.5], ["Pd", "2g", 0, 0, 0.2484], ["Pd", "4i", 0, 0.5, 0.124], ["Pd", "4i", 0, 0.5, 0.3752], ["Ag", "1c", 0.5, 0.5, 0], ["Ag", "2h", 0.5, 0.5, 0.2486], ["Sb", "1d", 0.5, 0.5, 0.5]], "relaxed_in": "r²SCAN", "before_relaxation": {"source": "a calculated one from the Alexandria database", "space_group": "P4/mmm", "cell": {"a": 4.025, "c": 15.923}, "sites": [["Pd", "1a", 0, 0, 0], ["Pd", "1b", 0, 0, 0.5], ["Pd", "2g", 0, 0, 0.2485], ["Pd", "4i", 0, 0.5, 0.1243], ["Pd", "4i", 0, 0.5, 0.3752], ["Ag", "1c", 0.5, 0.5, 0], ["Ag", "2h", 0.5, 0.5, 0.2489], ["Sb", "1d", 0.5, 0.5, 0.5]]}}, "notes_on_the_results": {"notes": ["The magnetic order is undecided, since the lowest states are too close to rank with confidence. DFT often gives a metal weak moments that the real one lacks, so this one's may not be real.", "Its states at the Fermi level have no value with spin–orbit coupling, since the ground state and the further runs with it and without it don't all have the same net moment, which may or may not be the coupling's doing."]}, "run_times": {"relaxation_and_ground_state": ["The learned potential PET-MAD, first guess at the structure, which DFT may not use (16 atoms): 16 s on 4 vCPUs (AMD EPYC).", "r²SCAN single point, 2 runs (16 atoms): 15 s (32 k-points, spin-polarised) and 23 s (243 k-points, light settings) on 4 vCPUs (Intel Xeon).", "r²SCAN single point, 12 runs (16 atoms): from 11 s (243 k-points, spin-polarised, light settings) to 68 s (864 k-points, spin-polarised) on 16 vCPUs, summing to 5.5 min.", "r²SCAN relaxation (16 atoms, 243 k-points, spin-polarised, 5 steps): 57 s on 16 vCPUs (Intel Xeon).", "r²SCAN single point with band energies (16 atoms, 864 k-points, bands at 111 k-points, spin-polarised): 56 s on 16 vCPUs (Intel Xeon).", "r²SCAN single point with density of states (16 atoms, 98 k-points, 784-point k-mesh for the density of states, spin-polarised): 22 s on 16 vCPUs (Intel Xeon).", "r²SCAN+SOC single point with density of states (16 atoms, 98 k-points, 784-point k-mesh for the density of states): 1.8 min on 16 vCPUs (Intel Xeon).", "Together these used 2.6 vCPU-hours."]}}